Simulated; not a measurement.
{"formula": "HoScO2Se", "space_group": "P2_1/m", "property": "Bader charges", "method": {"name": "r²SCAN, with Bader's analysis of the density", "program": "our DFT code", "known_error": "In our tests on ten compounds of lanthanides with 4f in the core, our DFT code's charge on the lanthanide was 0.03 to 0.08 e higher than VASP's, and no other element's differed by more."}, "notes": ["A Bader charge is not an oxidation state: in a salt it's usually smaller, and in an alloy it also counts how the atoms share the space.", "Our own script averages the atoms' charges, and gives any maximum of the density on a bond between two like atoms of a non-metal or metalloid to those atoms.", "The remaining notes are on the crystal's structure and ground state.", "Ho is calculated as trivalent, with its 4f electrons held in the core, so their moment and levels are left out. Its PAW file is pslibrary's, regenerated with an added f projector that was set by agreement with VASP.", "The gap in r²SCAN is usually too narrow, but the 4f levels that are left out, above all Pr's and Tb's, can really lie inside a wide gap, and make the real one narrower still."], "values": {"mean_charges_e": {"Ho": 2.1, "Sc": 2.03, "O": -1.38, "Se": -1.37}, "mean_basin_volumes_Å3": {"Ho": 14.0, "Sc": 9.7, "O": 13.0, "Se": 35.0}}, "structure": {"cell": {"a": 6.332, "b": 3.913, "c": 7.283, "beta": 110.17}, "sites": [["Ho", "2e", 0.1867, 0.25, 0.4325], ["Sc", "2e", 0.1584, 0.25, 0.9253], ["O", "2e", 0.9719, 0.25, 0.1062], ["O", "2e", 0.9852, 0.25, 0.6317], ["Se", "2e", 0.5348, 0.25, 0.2554]], "relaxed_in": "r²SCAN", "starting_structure": "a calculated one from the Alexandria database"}, "ground_state": {"method": "r²SCAN", "program": "our DFT code", "energy_above_hull_meV_per_atom": 0, "magnetic_order_without_4f_moments": "none"}, "run_times": {"this_property": ["Our DFT code, r²SCAN single point with Bader charges (10 atoms, 210 k-points): 36 s on 4 vCPUs (Intel Xeon)."]}}